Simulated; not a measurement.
{"formula": "VFePd2", "space_group": "P4/mmm", "property": "magnetocrystalline anisotropy and orbital moments", "method": {"name": "r²SCAN with spin–orbit coupling, in the projected form, by second variation, summed by tetrahedra", "program": "dft", "known_error": "On 20 ferromagnetic metals in our tests, given their measured structures and orders, it had the measured easy direction for 16 and the anisotropy constant within a factor of two for 10, but another order can reverse its sign. r²SCAN has no unique form for spins that can tilt. On 60 random magnets with small cells, in the DFT code but with smearing, older PAW data and coarser k-meshes, the spin–orbit part in its multicollinear form, which we trust less, differed from the projected form's by a median of 21%, and had the other sign for 6. In the projected form, second variation came within 10% of self-consistent runs for 56 of the 58 of those that had both."}, "notes": ["In the calculated order, spins are opposed in all of the Fe–V pairs at 2.71 Å and in none of the Fe–Fe pairs at 3.82 Å. The real crystal's pattern can be another.", "The anisotropy is for 0 K, and includes the dipolar energy. We haven't tested the orbital moments against measurements.", "The remaining notes are on the crystal's structure and ground state.", "r²SCAN puts the magnetic metals Cr, Fe and Co too low in energy beside many of their compounds, so one that has been made can seem unstable, most of all where that element is among its competing phases.", "r²SCAN can give a metal moments that are too large, or that the real one lacks, and can choose the wrong order."], "structure": {"cell": {"a": 3.833, "c": 3.818}, "sites": [["V", "1a", 0, 0, 0], ["Fe", "1c", 0.5, 0.5, 0], ["Pd", "2e", 0, 0.5, 0.5]], "relaxed_in": "r²SCAN", "starting_structure": "a calculated one from the Alexandria database"}, "values": {"anisotropy_constant_MJ_per_m3": -0.54, "anisotropy_energy_meV_per_magnetic_atom": -0.095, "easy_plane_at_right_angles_to": "c", "direction_is_clear_of_the_k_point_error": true, "spin_magnetisation_T": 0.15, "orbital_moments_μB": {"spins along c": {"V": -0.028, "Fe": 0.056, "Pd": 0.015}, "spins along a": {"V": -0.012, "Fe": 0.053, "Pd": 0.017}}}, "ground_state": {"method": "r²SCAN", "program": "dft", "energy_above_hull_meV_per_atom": 5, "magnetic_order": "ferrimagnetic"}, "notes_on_the_results": {"notes": ["Spin–orbit coupling is added to the collinear state by second variation. In r²SCAN the spin moments within atomic spheres are V −2.15, Fe 3.14, Pd 0.10 μB. The magnetic atoms are taken to be those of V and Fe.", "The spins lie in the plane at right angles to c. Along c they cost 0.095 meV per magnetic atom more, so K = −0.54 MJ/m³, to within about 0.03 from the k-points and how they are summed.", "In meV per magnetic atom, the energy along a less that along c is made of −0.139 from spin–orbit coupling in second variation with smearing, −0.003 from removing the smearing and +0.048 from the dipolar fields between the atoms (without a sample's shape). Half the change in each element's spin–orbit energy is V +0.045, Fe +0.001, Pd −0.188. That splits what two elements cause together equally between them, and would add up to the first part if second order were exact.", "Orbital moments are means over a site's atoms, projected on orthogonalised (Löwdin) atomic orbitals, in second variation, and positive where parallel to the atom's spin.", "The anisotropy field 2|K|/M would be 8.9 T, but no field, magnetic hardness or energy product is given as a value where μ₀M is under 0.2 T.", "The dipolar part is summed over the spin density of the run without spin–orbit coupling. It leaves out each atom's field on itself, taking an atom to be all the points that lie nearest to it. With touching spheres as the atoms, it would be +0.049 meV per magnetic atom, in place of +0.048.", "In its projected form, r²SCAN sees the spin density only along the direction that is being tested, so a tilt of the spins away from that direction has no exchange field.", "The finest k-mesh has 5,488 points. The directions' energies are summed on it by tetrahedra, which have no smearing but converge more slowly with the k-mesh. The density, the spin and orbital moments and the elements' shares have a Gaussian smearing of 0.1 eV. The PAW data and the cutoff, of 561 eV, are the defaults of the DFT code."]}, "run_times": {"this_property": ["r²SCAN single point (4 atoms, 686 k-points, spin-polarised): 8 s on 4 vCPUs (Intel Xeon).", "NumPy and SciPy, dipolar sum over the spin density: 1 s on 4 vCPUs (Intel Xeon).", "r²SCAN single point with force-theorem magnetic anisotropy, continued from the converged state (4 atoms, 686 k-points, 5,488-point k-mesh for the non-self-consistent bands, spin-polarised): 54 s on 4 vCPUs (Intel Xeon).", "Together these used 4.2 vCPU-minutes."]}}